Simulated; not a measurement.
{"material": "amorphous Ge₄₂Te₅₈", "family": "selector and phase-change alloys", "design": {"base": "Te", "second": "Ge", "second_percent": 42, "third": null, "third_percent": 0, "fourth": null, "fourth_percent": 0}, "nominal_atomic_percent": {"Ge": 42.0, "Te": 58.0}, "method": "One cell of this glass, which learned potentials quenched from the melt and DFT then relaxed. One cell's values scatter about the glass's. The melts were cooled under a load, which was chosen to bring six trial glasses near their measured densities. So fast a quench leaves more disorder than a real glass has, and the composition may really crystallise or unmix. VASP then calculated the cells in r²SCAN+rVV10 at one k-point, without spin. A cell counts as relaxed if no force is over 0.15 eV/Å. A learned potential proposes how the ions follow a strain or a field, and directions in which it slides are pinned. That can leave one cell's modulus a fifth too high. The moduli are Voigt's averages, an upper bound. Neighbours are counted within 0.4 Å of the sum of their covalent radii but not across four-membered rings, and their means are over the atoms. The mean bond length averages each kind of bond's median. The formation energy is from the elements' crystals and molecules, whose runs had their own cutoff and k-meshes, with no correction. The electrons' responses are plain r²SCAN's. The spectrum is of independent electrons on a finer mesh, with the empty bands raised by HSE06's shift. Tauc's line is fitted where α is 100,000 to 400,000 per cm. The index is at 1550 nm, from that spectrum alone. The index leaves out the defects' absorption, below the Tauc gap or under 0.25 eV in r²SCAN. A nearly gapless cell's index can be a fifth from the others'.", "check_against_measurements": {"summary": "Against measurements on chalcogenide films and glasses, this method's mean error, and its root-mean-square error in a change, were: density 3% low and 4% (32 cases, and 1 with no value); Young's modulus 14% low and 20% (32 cases); index 7% high and 11% (18 cases); dielectric constant κ 4% high and 24% (8 cases, and 2 with no value); Tauc gap 22% low and 29% (27 cases). Over amorphous materials of all sorts, they were 1% high and 2% for 50 bond lengths, and 1% high and 13% for 53 coordination numbers. Between like materials the Tauc gap did no better than predicting no change. There were too few cases to judge dielectric constant κ. No formation energy or thermal conductivity was compared.", "properties": {"density": {"bar": "met", "least_change_taken_as_resolved": "10%"}, "Young's modulus": {"bar": "missed, with an error in a change of 20%, against a bar of 13% and 44% for predicting no change", "least_change_taken_as_resolved": "22%"}, "refractive index": {"bar": "missed, with an error in a change of 11%, against a bar of 3.5% and 22% for predicting no change", "least_change_taken_as_resolved": "13%"}, "mean bond length": {"bar": "missed, with an error in a change of 2.7% among films, against a bar of 2% and 22% for predicting no change", "least_change_taken_as_resolved": "4%"}, "mean coordination number": {"bar": "missed, with an error in a change of 13% (15% among films), against a bar of 10% and 69% for predicting no change", "least_change_taken_as_resolved": "17%"}}, "failed": {"Tauc gap, between like materials": "an error in a change of 29%, against a bar of 9% and 24% for predicting no change"}}, "atoms_in_the_cell": {"Ge": 42, "Te": 58}, "density_g_per_cm3": 5.353, "youngs_modulus_gpa": 25.054, "mean_coordination": 2.88, "mean_bond_length_angstrom": 2.673, "formation_energy_ev_per_atom": 0.06, "refractive_index": 4.423, "bulk_modulus_gpa": 17.458, "shear_modulus_gpa": 9.936, "electronic_dielectric_constant": 15.403, "hse06_gap_between_levels_at_gamma_ev": 0.722, "failures": [], "structure_from_the_learned_potential": {"cubic_cell_side_angstrom": 14.788, "positions_angstrom": {"Ge": [[0.901, 9.58, 14.256], [0.139, 2.779, 11.29], [8.383, 7.435, 0.704], [1.058, 12.044, 2.277], [8.866, 1.187, 8.99], [9.203, 10.199, 13.807], [1.689, 11.726, 11.103], [5.568, 10.622, 4.856], [13.431, 14.506, 9.877], [7.406, 6.457, 2.814], [13.444, 13.843, 13.277], [14.147, 6.957, 1.624], [11.179, 7.127, 12.779], [7.561, 7.605, 6.753], [2.286, 5.214, 13.863], [10.928, 14.506, 1.472], [12.816, 3.616, 3.593], [0.011, 4.842, 2.705], [8.07, 13.267, 2.714], [4.025, 3.307, 2.073], [4.644, 10.23, 8.785], [3.785, 5.333, 3.609], [0.413, 8.986, 4.656], [5.064, 13.973, 7.363], [4.163, 13.444, 1.718], [1.696, 8.003, 8.054], [6.061, 13.056, 5.335], [3.176, 13.535, 10.165], [12.424, 12.873, 4.859], [8.688, 6.837, 8.832], [9.389, 10.649, 4.91], [9.33, 3.014, 1.598], [14.333, 1.5, 7.121], [3.449, 1.02, 12.216], [5.224, 6.869, 6.958], [5.722, 2.992, 8.458], [6.668, 6.859, 12.35], [13.273, 6.692, 14.062], [12.855, 1.065, 4.024], [6.504, 13.714, 9.397], [10.521, 3.211, 9.037], [8.767, 14.267, 0.263]], "Te": [[9.04, 13.321, 9.001], [0.669, 1.322, 4.842], [5.555, 13.542, 14.333], [1.771, 7.916, 1.29], [9.085, 7.196, 4.679], [12.155, 5.745, 10.779], [2.511, 9.275, 10.289], [11.542, 10.954, 6.541], [6.631, 1.26, 10.596], [12.274, 14.71, 7.505], [11.102, 4.902, 1.972], [9.467, 12.672, 13.047], [1.409, 3.403, 1.023], [10.357, 9.083, 1.113], [6.988, 10.752, 2.606], [3.784, 1.387, 7.289], [8.681, 13.302, 5.441], [11.964, 0.814, 11.686], [10.552, 9.404, 11.737], [2.095, 5.542, 8.78], [6.724, 9.015, 14.088], [3.46, 8.635, 6.199], [1.409, 5.786, 4.679], [13.827, 12.081, 10.988], [13.824, 3.954, 7.931], [9.827, 3.597, 6.4], [8.977, 5.755, 13.504], [5.078, 7.576, 2.959], [12.854, 8.213, 3.485], [7.328, 8.482, 10.339], [0.796, 0.82, 13.041], [11.093, 12.132, 2.585], [12.436, 5.116, 5.814], [14.63, 8.146, 12.368], [8.269, 4.53, 9.954], [5.401, 11.949, 10.942], [4.994, 1.599, 14.327], [11.163, 7.471, 8.616], [8.964, 1.967, 14.028], [3.54, 10.992, 2.358], [1.76, 14.471, 1.615], [9.746, 1.17, 3.363], [3.12, 12.266, 7.679], [4.818, 4.718, 14.698], [1.008, 0.704, 9.171], [2.742, 11.231, 13.465], [7.528, 10.201, 6.948], [7.513, 1.79, 6.758], [4.686, 6.472, 9.479], [14.23, 8.87, 7.211], [13.272, 0.84, 1.354], [13.28, 4.223, 13.268], [5.149, 4.61, 5.766], [5.718, 0.009, 3.383], [7.189, 3.848, 2.897], [0.158, 11.831, 4.708], [2.757, 3.568, 11.615], [13.972, 11.116, 0.669]]}}, "structure_relaxed_by_dft": {"cubic_cell_side_angstrom": 14.8, "positions_angstrom": {"Ge": [[0.903, 9.63, 14.249], [0.152, 2.765, 11.257], [8.358, 7.371, 0.707], [1.042, 12.189, 2.261], [8.809, 1.214, 8.987], [9.178, 10.212, 13.918], [1.7, 11.671, 11.058], [5.559, 10.61, 4.849], [13.605, 14.563, 9.8], [7.363, 6.413, 2.818], [13.423, 13.806, 13.169], [14.167, 7.096, 1.662], [11.249, 7.149, 12.824], [7.551, 7.554, 6.8], [2.284, 5.201, 13.898], [10.881, 14.588, 1.4], [12.805, 3.685, 3.585], [14.768, 4.959, 2.711], [8.312, 13.155, 2.766], [3.914, 3.214, 2.092], [4.707, 10.209, 8.791], [3.682, 5.285, 3.655], [0.462, 9.15, 4.681], [5.053, 13.94, 7.383], [4.247, 13.443, 1.827], [1.683, 8.028, 8.106], [6.086, 13.037, 5.348], [3.179, 13.504, 10.17], [12.294, 12.857, 4.883], [8.705, 6.848, 8.87], [9.321, 10.431, 4.817], [9.3, 3.029, 1.679], [14.465, 1.542, 6.988], [3.492, 0.963, 12.254], [5.221, 6.823, 7.066], [5.65, 2.982, 8.433], [6.754, 6.805, 12.304], [13.345, 6.728, 14.11], [12.909, 1.136, 3.881], [6.505, 13.682, 9.418], [10.487, 3.253, 9.05], [8.583, 14.248, 0.279]], "Te": [[9.059, 13.332, 9.017], [0.779, 1.412, 4.687], [5.743, 13.504, 14.465], [1.812, 8.019, 1.298], [9.067, 7.155, 4.698], [12.21, 5.751, 10.795], [2.634, 9.219, 10.364], [11.57, 10.731, 6.346], [6.574, 1.241, 10.607], [12.413, 14.709, 7.41], [11.08, 4.925, 1.952], [9.295, 12.7, 13.055], [1.327, 3.432, 1.023], [10.29, 9.056, 1.258], [7.001, 10.789, 2.577], [3.731, 1.349, 7.144], [8.743, 13.188, 5.457], [11.972, 0.756, 11.555], [10.684, 9.509, 11.926], [2.038, 5.501, 8.791], [6.675, 8.94, 14.139], [3.518, 8.648, 6.293], [1.352, 5.844, 4.736], [13.852, 12.08, 10.9], [13.857, 3.979, 7.857], [9.839, 3.555, 6.397], [9.067, 5.723, 13.529], [5.049, 7.535, 3.044], [12.896, 8.406, 3.54], [7.391, 8.538, 10.374], [0.795, 0.773, 12.971], [10.981, 12.124, 2.386], [12.318, 5.13, 5.832], [14.648, 8.2, 12.352], [8.176, 4.532, 9.925], [5.393, 11.939, 11.005], [5.034, 1.6, 14.416], [11.184, 7.461, 8.65], [8.762, 1.943, 14.126], [3.465, 11.01, 2.374], [1.915, 14.547, 1.552], [9.799, 1.162, 3.406], [3.086, 12.184, 7.715], [4.84, 4.65, 14.775], [1.232, 0.776, 9.021], [2.749, 11.276, 13.453], [7.546, 10.18, 6.913], [7.416, 1.726, 6.75], [4.573, 6.409, 9.58], [14.3, 9.124, 7.257], [13.17, 0.997, 1.171], [13.33, 4.245, 13.301], [5.098, 4.581, 5.808], [5.758, 0.035, 3.487], [7.19, 3.819, 3.019], [0.13, 12.001, 4.703], [2.783, 3.513, 11.701], [14.004, 11.228, 0.599]]}}, "run_times": ["melt and quench on a learned NEP in LAMMPS, and an anneal on PET-MAD-S 1.6, 6 runs (100 atoms): 656 to 902 s each on 4 vCPUs (Intel Xeon).", "r²SCAN+rVV10 relaxation in VASP, 6 runs (100 atoms): 395 to 958 s each on 16 vCPUs (AMD EPYC, Intel Xeon).", "r²SCAN response to a field in VASP (100 atoms): 2,610 s on 16 vCPUs (AMD EPYC).", "r²SCAN+rVV10 force constants in VASP (100 atoms): 658 s on 16 vCPUs (Intel Xeon).", "r²SCAN+rVV10 elastic constants in VASP, 6 runs (100 atoms): 773 to 1,177 s each on 16 vCPUs (AMD EPYC, Intel Xeon).", "HSE06 levels in VASP, 4 runs (100 atoms): 123 to 243 s each on 16 vCPUs (AMD EPYC, Intel Xeon).", "r²SCAN optical spectrum in VASP, 4 runs (100 atoms): 327 to 457 s each on 16 vCPUs (AMD EPYC, Intel Xeon).", "r²SCAN response to a field in VASP, with no result, 3 runs: 69 to 143 s each on 16 vCPUs (AMD EPYC, Intel Xeon)."]}